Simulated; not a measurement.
{"formula": "KNaNbOF5", "space_group": "Pna2_1", "property": "band gap", "method": {"name": "HSE06, without phonons or spin–orbit coupling, but for the values that name the coupling", "program": "dft"}, "notes": ["Coordinates of k are in the reciprocal axes of the conventional cell."], "structure": {"cell": {"a": 11.837, "b": 5.884, "c": 8.143}, "sites": [["K", "4a", 0.0402, 0.0331, 0], ["Na", "4a", 0.1374, 0.5508, 0.246], ["Nb", "4a", 0.1519, 0.5412, 0.7394], ["O", "4a", 0.2209, 0.902, 0.199], ["F", "4a", 0.003, 0.2842, 0.2762], ["F", "4a", 0.0467, 0.285, 0.705], ["F", "4a", 0.126, 0.647, 0.5152], ["F", "4a", 0.1396, 0.4641, 0.9727], ["F", "4a", 0.2116, 0.837, 0.8019]], "relaxed_in": "r²SCAN", "starting_structure": "a measured one from the Crystallography Open Database"}, "values": {"band_gap_eV": 6.53, "gap_type": "direct", "valence_top_at": "Γ", "conduction_bottom_at": "Γ", "least_direct_gap_eV": 6.53, "band_gap_with_spin_orbit_eV": 6.51}, "ground_state": {"method": "r²SCAN", "program": "dft", "energy_above_hull_meV_per_atom": 4, "band_gap_eV": 5.21, "magnetic_order": "none"}, "notes_on_the_results": {"notes": ["The valence bands are as high at the zone-boundary point k = (0, 0.5, 0.5), to within 0.01 eV.", "The conduction bands are as low at a point near k = (0, 0.33, 0), to within 0.01 eV.", "The gap with spin–orbit coupling is HSE06's, less the 0.02 eV that the coupling takes from the gap in r²SCAN on this structure."], "on_the_method": {"known_error": "In our tests on 35 oxides of early transition metals to which it gave over 4 eV, HSE06's gap was always wider than the measured one, mostly an edge of absorption, by 1.0 eV on average."}}, "run_times": {"this_property": ["HSE06 single point with band energies (36 atoms, 18 k-points, bands at 8 k-points): 50 s on 32 vCPUs (AMD EPYC).", "r²SCAN+SOC single point with band energies (36 atoms, 16 k-points, with a search for the band edges over many further k-points): 3.7 min on 16 vCPUs (AMD EPYC).", "Together these used 86 vCPU-minutes.", "Of these, the runs added for a study of the band edges with spin–orbit coupling (methods run: r²SCAN+SOC) used 59 vCPU-minutes.", "A calculation may also rest on runs that weren't added for it."]}}